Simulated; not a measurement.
{"formula": "TiRu", "space_group": "Pm-3m", "property": "relaxed structure and ground state", "method": {"name": "LDA", "program": "dft", "in_general": "The crystal is relaxed with density functional theory in a plane-wave PAW code, using LDA, the local density approximation, with spin. DFT starts from a learned potential's guess (PET-MAD or PET-OMat) where that lies near the starting structure, and from the starting structure too where the guess goes far. A few collinear magnetic orders are tried wherever a moment survives, and the relaxation keeps the starting symmetry unless such an order lowers it. All this is at 0 K, for perfectly ordered crystals, without zero-point energy, spin–orbit coupling, a Hubbard U or long-range dispersion forces.", "caveats": ["Its PAW files were made for PBE, and in tests two programs' LDA formation energies typically differed by 0.01 eV per atom, and by 0.02 in oxides."]}, "structure": {"cell": {"a": 3.021}, "sites": [["Ti", "1a", 0, 0, 0], ["Ru", "1b", 0.5, 0.5, 0.5]], "relaxed_in": "LDA", "starting_structure": "a measured one from the Crystallography Open Database", "before_relaxation": {"space_group": "Pm-3m", "cell": {"a": 3.07}, "sites": [["Ti", "1a", 0, 0, 0], ["Ru", "1b", 0.5, 0.5, 0.5]]}}, "values": {"volume_Å3_per_atom": 13.78, "density_g_per_cm3": 8.97, "formation_energy_eV_per_atom": -0.756, "band_gap_eV": 0.0, "magnetic_order": "none"}, "measured": ["Measured at an unlisted temperature: a = 3.070 Å (Russian Metallurgy, page 155, 1973; COD 1537946). The relaxed volume is 4.7% smaller."], "notes_on_the_results": {"notes": ["Relaxed TiRu: space group Pm-3m, 2 atoms in the primitive cell, 13.78 Å³ per atom, 8.97 g/cm³", "Neighbours: Ti has 8 Ru at 2.62 Å and 6 Ti at 3.02 Å. Ru has 8 Ti at 2.62 Å and 6 Ru at 3.02 Å.", "Formation energy: −0.756 eV per atom, from ω-Ti (space group P6/mmm; LDA puts this form 24 meV per atom lower than hcp Ti) and hcp Ru (space group P6_3/mmc).", "Magnetism: no moments. No lower state came from starting with parallel spins.", "Band gap (LDA): none, so it is a metal. Its electrons could fill whole bands, but these overlap the next by at least 1.75 eV. The density of states at the Fermi level, averaged over about 0.1 eV, is 0.27 per eV per atom."]}, "run_times": {"this_calculation": ["LDA single point, 4 runs (2 atoms): from 2 s (2,048 k-points, light settings) to 3 s (2,048 k-points, spin-polarised, light settings) on 4 vCPUs, summing to 11 s.", "LDA relaxation, 2 runs (2 atoms, 4 steps): 3 s (3,456 k-points) and 5 s (8,788 k-points) on 4 vCPUs.", "LDA single point with band energies (2 atoms, 1,458 k-points, bands at 248 k-points): 3 s on 4 vCPUs (Intel Xeon).", "Together these used 88 vCPU-seconds."]}}